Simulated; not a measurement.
{"formula": "DyCr2Si2", "space_group": "I4/mmm", "property": "surface energy and work function", "of": {"face": "(1 0 3)", "termination": "Cr, with Si at 0.22 Å beneath it as cut"}, "method": {"name": "r²SCAN on a slab", "program": "our DFT code", "known_error": "In our r²SCAN tests on four faces of Fe and Ni, work functions were 0.25 to 1.0 eV too low, and Fe's mean surface energy matched measurement; other magnets' are untested."}, "notes": ["The slab was started in the crystal's magnetic order, and no other was tried at the face.", "The surface stress is rough: in our test on one face of a metal, it went from 0.8 to 1.9 N/m with the mesh and the thickness.", "The moments are sizes, for each element's outermost atoms, however deep those lie. Each is within a sphere whose radius is about 0.4 of its atom's shortest bond, so a change in that bond at the face changes the value by that alone.", "The slab is bare and stoichiometric. A learned potential (PET-OMat) chose its cut and starting positions, from which r²SCAN relaxed it. A reconstruction may have been missed, and no other thickness was tried.", "The remaining notes are on the crystal's structure and ground state.", "Dy is calculated as trivalent, with its 4f electrons held in the core, so their moment and levels are left out. Its PAW file is pslibrary's, regenerated with an added f projector that was set by agreement with VASP.", "r²SCAN can give a metal moments that are too large, or that the real one lacks, and can choose the wrong order.", "r²SCAN's large moments on Cr made several metals' volumes over 5% too large in our tests."], "structure": {"cell": {"a": 3.971, "c": 10.689}, "sites": [["Dy", "2a", 0, 0, 0], ["Cr", "4d", 0, 0.5, 0.25], ["Si", "4e", 0, 0, 0.3888]], "relaxed_in": "r²SCAN", "starting_structure": "a calculated one from the Materials Project", "slab": {"atoms": 20, "thickness_A": 10.6, "surface_cell": {"a": 3.97, "b": 8.25, "gamma": 103.9}}}, "values": {"surface_energy_J_per_m2": 1.65, "work_function_eV": 3.97, "tensile_surface_stress_averaged_over_directions_N_per_m": 0.6, "outer_atoms_move_out_from_slab_middle_A": {"Cr": -0.11}, "moment_within_spheres_of_topmost_atoms_μB": {"Cr": 3.38}, "their_moment_within_spheres_in_the_crystal_μB": {"Cr": 2.87}}, "ground_state": {"method": "r²SCAN", "program": "our DFT code", "energy_above_hull_meV_per_atom": 0, "magnetic_order_without_4f_moments": "antiferromagnetic"}, "notes_on_the_results": {"notes": ["The cut breaks 18.9 Dy–Cr (3.33 Å), 12.6 Dy–Si (3.05 Å), 6.3 Cr–Cr (2.81 Å), 6.3 Cr–Si (2.48 Å) and 3.1 Si–Si (2.38 Å) bonds per nm², for the two new faces together."]}, "run_times": {"this_property": ["The learned potential PET-OMat, first guess at the structure, which DFT may not use (5 atoms): 8 s on 4 vCPUs (Intel Xeon).", "The learned potential PET-OMat, screening and relaxations of candidate slabs, 3 runs (at most 96 atoms): from 33 s (1 face) to 2.2 min (12 faces) on 16 vCPUs (Intel Xeon), summing to 3.4 min.", "Our DFT code, r²SCAN relaxation in a fixed cell, 5 runs (spin-polarised, cell with vacuum): from 32 s (10 atoms, 100 k-points, 5 steps) to 3.6 min (30 atoms, 30 k-points, 6 steps) on 16 vCPUs (Intel Xeon), summing to 9.6 min.", "Our DFT code, r²SCAN single point, 9 runs (spin-polarised): from 37 s (10 atoms, 196 k-points, cell with vacuum) to 3.5 min (15 atoms, 196 k-points, cell with vacuum) on 16 vCPUs, summing to 15 min.", "Our DFT code, r²SCAN single point (5 atoms, 2,450 k-points, spin-polarised): 3.4 min on 4 vCPUs (Intel Xeon).", "Together these used 7.8 vCPU-hours.", "These runs were for 5 cuts of its faces together."]}}